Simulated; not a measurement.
{"property": "capture of carriers at a defect's level", "host": "silicon", "formula": "Si", "space_group": "Fd-3m", "defect": "Pt on a site of Si next to an interstitial C", "symbol": "Pt_Si–C_i", "level": "(0/-1)", "method": "Every value is calculated by DFT, and not measured, in our plane-wave PAW DFT code. Each is under its method's name: the screened hybrid HSE06; DD-r²SCAN, which is r²SCAN with a share of 1/ε∞ = 0.089 of unscreened exact exchange; the middle-range hybrid HISS; or plain r²SCAN, whose gap is too narrow. The cell has 216 sites, on r²SCAN's lattice, with a shifted 2×2×2 k-mesh and smooth cutoffs centred on 390 eV (HSE06 and HISS) and 570 eV (DD-r²SCAN and r²SCAN). Each charge's start came from a search of many sites, shapes and spins in r²SCAN and HSE06, on an earlier build. HSE06 relaxed those starts. To find two states that a downhill path joins, one charge's structure is then given the other charge and relaxed. Each method relaxed both states at those spins, and followed each along the line through the minima, with closed shells kept unpolarised. Lower electronic states were searched for at both minima's structures, and not at the other points. The points take a looser SCF tolerance than the default, which moved a test's energy by under 0.2 meV. Where the carrier leaves its orbital on the defect, the difference of the two curves is extended as a straight line. Levels have Kumagai and Oba's correction (Phys. Rev. B 89, 195205), and count from that method's own band edges. Cross-sections follow Alkauskas, Yan and Van de Walle (Phys. Rev. B 90, 075202), on each method's anharmonic curves. All take HSE06's electron–phonon coupling with the bands within 26 meV of the edge, uncorrected for the cell's charge, and a point charge's Sommerfeld factor at HSE06's harmonic mean mass. That analysis is by our own code. There is no spin–orbit coupling, dispersion term, vibrational entropy or narrowing of the gap by vibrations.", "lab_check": {"result": "This kind missed most of the marks that were set before it was compared with measurements. Only its levels passed. The figures are HSE06's, mostly for Si, Ge and GaN, and no gate oxide or silicon nitride was checked.", "levels": "Passed in HSE06 and DD-r²SCAN, and missed in the other two. 55 of 57 were found, and missed by 0.13 eV on average (10% of the gap), and by up to 0.67. DD-r²SCAN's missed by 0.13, HISS's by 0.18 and r²SCAN's by 0.28. Differences within a host missed by 0.14 eV, which is 90% of their mean size, though those over 0.2 eV had the right sign in 93% of pairs. The only three in oxides (Ga₂O₃ and ZnO) were all about 0.4 eV too shallow (34 to 71% of their depth). HSE06's gaps of GaN and AlN are 8% too narrow, and the other hybrids' 5 to 16% too wide. Oxides' gaps may be further off.", "relaxation_energies": "Missed. 20 were too large by 0.17 eV on average (53% of the measured mean), as an offset and not a factor, and the other hybrids' were larger still. In GaN about 0.07 eV of that comes from how the measured ones are defined. Changes within a host were good to 28%, and those over 0.1 eV had the right sign in 96% of pairs. Ten phonon energies were 37% too low, largely as they leave out the ions beyond the cell.", "light": "Missed. All 16 energies were too low, by 0.45 eV on average (17%; DD-r²SCAN's missed by 12% and HISS's by 11%) and by up to 1.3 in ZnO, though changes over 0.2 eV within a host all had the right sign. Ten widths in GaN were within 11% on average, but their order was unreliable.", "cross_sections": "Missed badly. 30 of 44 got a value. The 16 that release under three times their relaxation energy were off by a median factor of 10, and by up to 10⁵. The other 14 were off by a median factor of about 6,000, and by up to 10¹⁰ or more, nearly all too low, as were all 7 at attractive centres.", "barriers": "Missed. The cross-sections' own had a value for only 11, which missed by 0.02 eV on average, or as much as their size. Of the 16 classical barriers on the curves, 8 were under 0.1 eV, and the rest were 0.12 to 2.3 eV. So a high barrier or a small cross-section here doesn't show that the real capture is slow."}, "known_error": "A random sample, of 69 levels of 25 defects, was repeated in HSE06 in a cell about twice as large, at one k-point. In gaps over 2 eV the levels moved by 0.3% of the gap on average, the relaxation energies by 1.5% of their mean and the barriers by 5% of theirs. In narrower gaps those were 1.3%, 7% and 27%, the last mostly in a few cases. Cross-sections typically moved under twofold, but at worst by over 10⁵ (in Ge). By the later, fuller set of those repeats, about one in nine distances between the minima, and one in seven Huang–Rhys factors, moved by 10% or more. Searching 26 crossings in all coordinates changed their barriers by about 20% of their mean, and lowered 5 by over 0.1 eV. In a small cell, VASP's HSE06 repeated 172 sums of the two relaxation energies to 0.3% of their mean in the wider gaps, and to 0.5% in the narrower. In one more it ended in another electronic state, and was 55% higher. A barrier that rests on an extended curve is rough. Searching 61 defects again, with three times the random moves, found a lower state at 7 of their 183 stable charges (4%).", "definitions": "Q is the mass-weighted distance along the straight line from the higher charge's minimum (x = 0) to the lower's (x = 1). A charge's relaxation energy is its energy at the other's structure above its own minimum. Its phonon energy is from the cell's curvature along Q about that minimum, and its Huang–Rhys factor counts the phonons in its relaxation. A barrier on the curves is the least classical energy at which the two states meet, with the carrier at its band's edge. Tunnelling or a crossing off the line can make a real activation energy far lower, and a repulsive centre's field adds to it. Marcus's is (released − λ)²/4λ, for the mean relaxation energy λ, where the two are within twofold. A capture is inverted if it releases more than the final charge's relaxation energy. Light's energies are vertical ones, between the level and that band's edge. They're given where they lie in the gap and both charges keep the carrier on the defect, and don't show that it glows. A width is at half height, for a Gaussian. It takes one vibration along the line for all those in the cell, and so is narrower than they would give wherever soft and stiff ones both take part. A cross-section is for direct capture by many phonons alone, into one final structure, and is the coefficient over √(3kT/m), with the density-of-states mass. It leaves out capture through excited or hydrogen-like states, other vibrations, Auger capture and light, so a real one can be far larger. The carrier is taken to be in its band, though many oxides trap holes by themselves. A host's atom between the sites, with an empty site beside it, has sometimes just swung aside by about 1 Å, with its bonds whole. A small v is a vacancy.", "notes_with_values_in_HSE06_unless_they_name_another_method": ["Some of these results are doubtful; see the notes after them."], "band_gap_eV": {"HSE06": 1.14, "DD-r²SCAN": 1.15, "HISS": 1.42, "r²SCAN": 0.77}, "level_above_valence_band_eV": {"HSE06": 0.44, "DD-r²SCAN": 0.43, "HISS": 0.49, "r²SCAN": 0.34}, "distance_between_the_minima_u½Å": {"HSE06": 3.71, "DD-r²SCAN": 3.52, "HISS": 3.82, "r²SCAN": 3.28}, "longest_move_of_an_atom_Å": {"HSE06": 0.23, "DD-r²SCAN": 0.21, "HISS": 0.25, "r²SCAN": 0.19}, "states": [{"charge": 0, "net_spin_μB": 0, "structure_in_HSE06": "One C lies between the sites, with 3 Si at 1.75 to 1.81 Å. One Pt lies 0.58 Å from a 4-fold site of Si, with 5 Si at 2.40 to 2.71 Å. Those two atoms are 3.60 Å apart. Of the host's other atoms, these have drawn apart: Si–Si from 2.36 to 3.31 Å.", "relaxation_energy_eV": {"HSE06": 0.34, "DD-r²SCAN": 0.34, "HISS": 0.41, "r²SCAN": 0.25}, "phonon_energy_meV": {"HSE06": 21, "DD-r²SCAN": 21, "HISS": 22, "r²SCAN": 20}, "Huang_Rhys_factor": {"HSE06": 16.0, "DD-r²SCAN": 16.0, "HISS": 18.0, "r²SCAN": 13.0}}, {"charge": -1, "net_spin_μB": 1, "structure_in_HSE06": "One C lies between the sites, with 3 Si at 1.81 to 1.86 Å. One Pt lies 0.60 Å from a 4-fold site of Si, with 5 Si at 2.35 to 2.51 Å. Those two atoms are 3.47 Å apart. Of the host's other atoms, these have drawn apart: Si–Si from 2.36 to 3.35 Å.", "relaxation_energy_eV": {"HSE06": 0.35, "DD-r²SCAN": 0.32, "HISS": 0.48, "r²SCAN": 0.22}, "phonon_energy_meV": {"HSE06": 21, "DD-r²SCAN": 22, "HISS": 23, "r²SCAN": 21}, "Huang_Rhys_factor": {"HSE06": 16.0, "DD-r²SCAN": 15.0, "HISS": 21.0, "r²SCAN": 10.0}}], "electron_capture": {"reaction": "Pt_Si–C_i(0) + e⁻ → Pt_Si–C_i(-1)", "centre": "neutral", "energy_released_eV": {"HSE06": 0.7, "DD-r²SCAN": 0.72, "HISS": 0.93, "r²SCAN": 0.43}, "barrier_rests_on_an_extended_curve_in": "HSE06, DD-r²SCAN, HISS and r²SCAN", "barrier_on_the_curves_eV": {"HSE06": 0.0, "DD-r²SCAN": 0.0, "HISS": 0.0, "r²SCAN": 0.0}, "Marcus's_barrier_eV": {"HSE06": 0.09, "DD-r²SCAN": 0.12, "HISS": 0.14, "r²SCAN": 0.04}, "emitted_light_eV": {"HSE06": 0.35, "DD-r²SCAN": 0.4, "HISS": 0.45, "r²SCAN": 0.21}, "absorbed_light_that_frees_the_carrier_eV": {"HSE06": 1.03, "DD-r²SCAN": 1.05, "HISS": 1.34, "r²SCAN": 0.69}, "no_cross_section": "No usable electron–phonon coupling was obtained."}, "hole_capture": {"reaction": "Pt_Si–C_i(-1) + h⁺ → Pt_Si–C_i(0)", "centre": "attractive", "energy_released_eV": {"HSE06": 0.44, "DD-r²SCAN": 0.43, "HISS": 0.49, "r²SCAN": 0.34}, "barrier_rests_on_an_extended_curve_in": "HSE06, DD-r²SCAN and HISS", "barrier_on_the_curves_eV": {"HSE06": 0.0, "DD-r²SCAN": 0.0, "HISS": 0.03, "r²SCAN": "not found, as the level stops moving"}, "Marcus's_barrier_eV": {"HSE06": 0.01, "DD-r²SCAN": 0.01, "HISS": 0.0, "r²SCAN": 0.01}, "emitted_light_eV": {"HSE06": 0.11, "DD-r²SCAN": 0.1, "HISS": 0.08, "r²SCAN": 0.09}, "absorbed_light_that_frees_the_carrier_eV": {"HSE06": 0.79, "DD-r²SCAN": 0.75, "HISS": 0.97, "r²SCAN": 0.56}, "doubts_on_the_cross_section": "The coupling was taken at a minimum beyond the stretch over which the curves follow one orbital, so it may be another orbital's. A value over 7.5e-14 cm² passes what s-wave scattering allows at 300 K, so it only shows that the capture is very fast.", "direct_multiphonon_cross_section_at_300_K_cm²": {"HSE06": 3.7e-13, "DD-r²SCAN": 3.3e-13, "HISS": 3.4e-14}, "its_range_among_the_hybrids_in_decades": 1.0, "in_HSE06": {"coupling_eV_per_u½Å": 0.019, "coupling_taken_at": "Pt_Si–C_i(0)", "Sommerfeld_factor_at_300_K": 6.9, "coefficient_at_300_K_cm³_per_s": 5.7e-06, "cross_section_cm²": {"150 K": 9.7e-13, "450 K": 2.1e-13}, "its_activation_energy_near_300_K_eV": -0.04}}, "agreement_between_methods": {"the_level_lies": {"in the gap's lower half": "HSE06, DD-r²SCAN, HISS and r²SCAN"}, "the_lower_barrier_on_the_curves_is": {"neither, within 0.05 eV or both too high": "HSE06, DD-r²SCAN and HISS"}, "the_electron's_capture_is": {"inverted": "HSE06, DD-r²SCAN, HISS and r²SCAN"}, "the_hole's_capture_is": {"inverted": "HSE06, DD-r²SCAN, HISS and r²SCAN"}, "range_of_λ_among_the_hybrids_as_percent_of_its_mean": 31}, "atoms_in_HSE06": {"orbital_that_takes_the_carrier": "By Löwdin's projections at x = 0.5 and one k-point, which can make like atoms differ, it has 13% on Si1 (mostly p), 10% on Pt1 (mostly d), 9% on Si4 (mostly p), 7% on Si6 (mostly p), 6% on C1 (mostly p) and 6% on Si5 (mostly p), and 10% on the half of the atoms that is furthest from the defect.", "bonds_and_near_distances_that_change_most_Å_from_0_to_-1": ["Si3–Pt1 2.712 → 2.514", "Si3–Si1 2.388 → 2.506", "Si1–C1 1.753 → 1.863", "Si9–Si11 2.384 → 2.332", "Si12–Si4 2.372 → 2.424", "Si10–Si8 2.384 → 2.332"], "columns": "atom | place at x = 0, in Å from the defect's middle | move to x = 1, in Å | moments at x = 0 and 1, in μB", "nearest_atoms": ["Pt1 | -1.23 -1.23 -0.46 | 0.03 0.03 -0.12 | 0.00 0.00", "C1 | 1.23 1.23 0.46 | -0.10 -0.10 -0.01 | 0.00 0.46", "Si1 | 0.09 0.09 1.12 | -0.15 -0.15 0.08 | 0.00 0.05", "Si2 | 2.45 2.45 0.93 | -0.08 -0.08 0.00 | 0.00 0.05", "Si3 | 0.62 0.62 -1.14 | -0.10 -0.10 -0.02 | 0.00 0.05", "Si4 | -2.88 -0.28 -1.92 | 0.05 -0.10 -0.15 | 0.00 0.00", "Si5 | -0.28 -2.88 -1.92 | -0.10 0.06 -0.15 | 0.00 0.00", "Si6 | -2.81 -2.81 0.54 | 0.07 0.07 0.07 | 0.00 0.00", "Si7 | 2.45 -0.39 -2.16 | -0.02 0.00 0.00 | 0.00 0.04", "Si8 | -1.73 1.15 2.17 | 0.05 0.03 0.12 | 0.00 0.03", "Si9 | 1.15 -1.73 2.17 | 0.03 0.05 0.12 | 0.00 0.03", "Si10 | -0.26 2.49 3.49 | -0.01 0.04 0.08 | 0.00 0.00", "Si11 | 2.49 -0.26 3.49 | 0.04 -0.01 0.08 | 0.00 0.00", "Si12 | -4.33 1.08 -0.63 | 0.10 -0.09 -0.02 | 0.00 0.00"]}, "curves_in_HSE06": {"columns": "x | Q in u½Å | the cell's energy in eV above its own minimum, of Pt_Si–C_i(0) | of Pt_Si–C_i(-1). Brackets mark a point that the curve leaves out, as one charge's electrons are changing their state there or before it, and a dash one that wasn't obtained.", "points": ["-1.82 | -6.75 | 2.605 | –", "-1.35 | -5.01 | 1.407 | –", "-0.90 | -3.34 | 0.610 | –", "-0.45 | -1.68 | 0.150 | (0.599)", "0.00 | 0.00 | 0.000 | (0.349)", "0.25 | 0.93 | 0.043 | (0.253)", "0.50 | 1.85 | 0.167 | 0.184", "0.75 | 2.78 | 0.313 | 0.047", "1.00 | 3.71 | (0.336) | 0.000", "1.43 | 5.32 | (0.441) | 0.145", "1.88 | 6.98 | (0.839) | 0.608", "2.33 | 8.63 | (1.574) | 1.410", "2.78 | 10.32 | (2.709) | 2.614"]}, "host_crystal": {"primitive_cell_Å": ["0.0000 2.7221 -2.7221", "-2.7221 -2.7221 0.0000", "0.0000 2.7221 2.7221"], "supercell_matrix": [[-3, -6, -3], [-3, 0, 3], [-3, 0, -3]], "nearest_image_Å": 16.3, "means_over_directions_in_HSE06": {"optical_permittivity": 11.22, "static_permittivity": 11.2}, "masses_of_one_band_and_valley_in_HSE06": {"electron": {"density_of_states": 0.32, "harmonic_mean": 0.26}, "hole": {"density_of_states": 0.57, "harmonic_mean": 0.22}}}, "notes_on_the_results": {"notes_with_values_in_HSE06_unless_they_name_another_method": ["This Pt_Si–C_i(0) lies 0.19 eV above the lowest that was found at that charge, and so is metastable. The level between the two charges' lowest states is at 0.63 eV from the valence band's edge.", "The search for starts, in HSE06 or r²SCAN, met a state a little under its own lowest Pt_Si–C_i(0), at this charge or another, in which the host had rearranged further or another defect had formed. That state wasn't taken as a start.", "At the other charge's structure Pt_Si–C_i(0) has a lower electronic state than the one whose values are given: by 0.35 eV in HSE06 (net spin 2 μB), 0.38 eV in DD-r²SCAN (net spin 2 μB), 0.50 eV in HISS (net spin 2 μB) and 0.24 eV in r²SCAN (net spin 2 μB).", "In HSE06, DD-r²SCAN, HISS and r²SCAN the carrier changes its orbital on the defect between the minima. The curves keep to one orbital, so barriers beyond that change are less sure.", "In r²SCAN the level stops moving along the line before it reaches the valence band. An excited state, which an extended curve may follow, or other motions could still take it there, so this doesn't show that holes are captured slowly."]}, "run_times": ["HSE06 relaxation and search for lower electronic states in our DFT code, 4 runs (217 atoms): 42 to 63 s each on one H100.", "HSE06 in our DFT code: both charges' relaxations, the points of both curves, and the searches for lower electronic states (217 atoms): 543 s on one H100.", "HSE06 relaxation of the perfect supercell, and band edges in the primitive cell, in our DFT code (216 atoms): 16 s on one H200.", "HSE06 electron–phonon couplings with the band edges in our DFT code (217 atoms): 135 s on one H100.", "DD-r²SCAN in our DFT code: both charges' relaxations, the points of both curves, and the searches for lower electronic states (217 atoms): 1,365 s on one H100.", "DD-r²SCAN relaxation of the perfect supercell, and band edges in the primitive cell, in our DFT code (216 atoms): 26 s on one H200.", "HISS in our DFT code: both charges' relaxations, the points of both curves, and the searches for lower electronic states (217 atoms): 513 s on one H100.", "HISS relaxation of the perfect supercell, and band edges in the primitive cell, in our DFT code (216 atoms): 29 s on one H200.", "r²SCAN in our DFT code: both charges' relaxations, the points of both curves, and the searches for lower electronic states (217 atoms): 5,683 s on 32 vCPUs (AMD EPYC 9755).", "r²SCAN relaxation of the perfect supercell, and band edges in the primitive cell, in our DFT code (216 atoms): 57 s on 32 vCPUs (AMD EPYC)."]}